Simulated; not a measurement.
{"formula": "MnFeRuGa", "space_group": "Cm", "property": "Bader charges", "method": {"name": "r²SCAN, with Bader's analysis of the density", "program": "our DFT code", "known_error": "In our tests on over 100 crystals, our DFT code's and VASP's mean charges of an element differed by 0.01 e in the median, and by about 0.3 e at most, in perchlorates, where our DFT code's match a calculation with all the electrons."}, "notes": ["A Bader charge is not an oxidation state: in a salt it's usually smaller, and in an alloy it also counts how the atoms share the space.", "Our own script averages the atoms' charges, and gives any maximum of the density on a bond between two like atoms of a non-metal or metalloid to those atoms.", "Electrons between the atoms, as in an electride, count as an atom's unless the density has a maximum there.", "The remaining notes are on the crystal's structure and ground state.", "r²SCAN puts the magnetic metals Cr, Fe and Co too low in energy beside many of their compounds, so one that has been made can seem unstable, most of all where that element is among its competing phases.", "r²SCAN can give a metal moments that are too large, or that the real one lacks, and can choose the wrong order."], "values": {"mean_charges_e": {"Mn": 0.56, "Fe": 0.17, "Ru": -0.86, "Ga": 0.13}, "mean_basin_volumes_Å3": {"Mn": 10.8, "Fe": 11.9, "Ru": 17.5, "Ga": 12.5}}, "structure": {"cell": {"a": 7.717, "b": 3.99, "c": 7.732, "beta": 117.65}, "sites": [["Mn", "2a", 0, 0, 0], ["Mn", "2a", 0.4949, 0, 0.4996], ["Fe", "2a", 0.1261, 0, 0.3766], ["Fe", "2a", 0.6191, 0, 0.8744], ["Ru", "2a", 0.3747, 0, 0.122], ["Ru", "2a", 0.8689, 0, 0.627], ["Ga", "2a", 0.2415, 0, 0.7477], ["Ga", "2a", 0.7541, 0, 0.2518]], "relaxed_in": "r²SCAN", "starting_structure": "a calculated one from the Open Quantum Materials Database"}, "ground_state": {"method": "r²SCAN", "program": "our DFT code", "energy_above_hull_meV_per_atom": 85, "magnetic_order": "antiferromagnetic"}, "notes_on_the_results": {"notes": ["The remaining notes are on the crystal's structure and ground state.", "The crystal's relaxation began in space group F-43m with 4 atoms in the primitive cell, and didn't keep that symmetry."]}, "run_times": {"this_property": ["Our DFT code, r²SCAN single point with Bader charges (16 atoms, 1,024 k-points, spin-polarised): 3.5 min on 16 vCPUs (AMD EPYC)."]}}